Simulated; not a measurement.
{"formula": "Bi2OS2", "space_group": "P4/nmm", "property": "point defect", "of": {"defect": "F on O's site"}, "method": {"name": "DD-RSH-CAM supercell at one k-point, with the atoms held where r²SCAN+rVV10 left them after a search in PBEsol, and corrected for its size", "program": "VASP 6.6.1, with our DFT code for the band gap and the permittivities, and pydefect 0.10.1 for the correction", "known_error": "Seventeen donors' levels were 0.19 eV from measured ones on average, but the six deeper than 0.1 eV were 0.4 off and the worst 1.7."}, "notes": ["A DX centre isn't ruled out, since the search has missed that deep state of charge −1 in other such donors. Only the nearest neighbours are listed, so longer bonds may be left out.", "The remaining notes are on the crystal's structure and ground state.", "The ground state's two gaps alone don't show whether spin–orbit coupling has inverted the bands.", "Without spin–orbit coupling, the gap in r²SCAN+rVV10 of a compound of Pb, Bi or Po can be far wider than the real one, as it is in PbTe and Bi₂Te₃.", "With spin–orbit coupling a gap in r²SCAN+rVV10 is usually too narrow, unless the bands are inverted, so it needn't be nearer the real one than the gap without."], "caution": "Some of these results are doubtful; see the notes after them.", "values": {"host_band_gap_eV": 1.17, "stable_charges": [1, 0], "transition_levels": [{"charges": "+1/0", "above_valence_band_eV": 1.17, "below_conduction_band_eV": 0.0, "kind": "shallow donor"}]}, "structure": {"origin_choice": 2, "cell": {"a": 3.948, "c": 13.913}, "sites": [["Bi", "2c", 0.25, 0.25, 0.0898], ["Bi", "2c", 0.25, 0.25, 0.6331], ["O", "2a", 0.75, 0.25, 0], ["S", "2c", 0.25, 0.25, 0.3924], ["S", "2c", 0.25, 0.25, 0.8129]], "relaxed_in": "r²SCAN+rVV10", "starting_structure": "a calculated one from the Materials Project"}, "ground_state": {"method": "r²SCAN+rVV10", "program": "our DFT code", "energy_above_hull_meV_per_atom": 0, "magnetic_order": "none"}, "notes_on_the_results": {"notes": ["Charges from +1 to −1 were calculated, in a supercell of 80 atoms whose images lie 11.2 Å apart. There, at one mean-value k-point, away from Γ, VASP relaxed eight defect structures with PBEsol, and then, with r²SCAN+rVV10, the best at each charge that the defect held. A relaxation stops, often at its first step in the second functional, once it is predicted to gain under 4 meV more in the first or 8 meV in the second, and that gain is counted. One that runs out of steps may have up to 50 meV left. The size correction (after Kumagai and Oba) uses a static permittivity of 27 to over 200 by axis.", "VASP then ran DD-RSH-CAM on two of the defect's structures and on the perfect cell, with the atoms held. Those are the states that were stable in r²SCAN or might become so, and the hybrid hasn't tested any other charge. The valence-band top is the perfect cell's highest level, moved by r²SCAN's step from its k-point to the true top, and the gap of 1.2 eV is DD-RSH-CAM's by our DFT code. These values leave out spin–orbit coupling, which narrows the ground state's gap by 0.59 eV. DD-RSH-CAM's share of exact exchange falls from 100% at short range to 7% at long range, which is the inverse of the crystal's electronic permittivity, and is half way between at 0.4 Å.", "As the Fermi level rises through the gap, the defect's charge goes from +1 to 0. (+1/0) is shallow: no deeper state of its electron was found, and a hydrogen-like model with a calculated band mass of 0.28 free-electron masses binds it by under 0.01 eV. No negative state was found to be stable in the gap.", "Counting from the valence-band top, the study from r²SCAN+rVV10's energies, in HSE06's gap of 1.3 eV, has (+1/0) shallow, under 0.01 eV from the conduction-band bottom by a hydrogen-like model.", "At a charge of +1, it has 4 Bi at 2.49 Å and 4 O at 2.77 Å, where O had 4 Bi at 2.34 Å and 4 O at 2.79 Å.", "In DD-RSH-CAM some of the charge is in a band at a charge of 0, so that state is left out.", "These further numbers aren't settled. A state at a charge of 0 isn't counted, since some of the charge is in a band. If it is counted, then by DD-RSH-CAM's own states, at +1 and 0, (+1/0) lies 0.63 eV inside the conduction band. The energy of so spread an electron depends on the cell. At its one k-point, the perfect crystal's lowest empty level lies 0.73 eV above the conduction-band bottom, and the electron gains up to 0.12 eV by exchange with itself.", "A shallow level's depth isn't the hybrid's own, since the model takes its mass and permittivity from the study in r²SCAN. In our tests on nine oxides of Zn, Cd or main-group metals, DD-RSH-CAM's gap was always wider than the measured one, by 0.7 eV on average. So this gap may be too wide, and levels may lie nearer one edge or both than is given."]}, "run_times": {"this_property": ["Our DFT code, r²SCAN DFPT permittivity and Born charges with their ground state (10 atoms, 128 k-points, 672-point k-mesh for the field's response in a reduced basis): 7.5 min on 16 vCPUs (AMD EPYC).", "Our DFT code, RPA@r²SCAN dielectric matrix at one q-point with its ground state (10 atoms, 4 k-points, 905 empty bands, 150 eV screening cutoff): 28 s on 16 vCPUs (Intel Xeon).", "Our DFT code, DD-RSH-CAM single point (10 atoms, 98 k-points): 39 s on 16 vCPUs (Intel Xeon).", "Our DFT code, DD-RSH-CAM's screened stand-in single point with band energies (10 atoms, 98 k-points, bands at 2 k-points): 58 s on 16 vCPUs (Intel Xeon).", "Our DFT code, r²SCAN single point, 2 runs (10 atoms): 5 s (50 k-points) and 6 s (196 k-points) on 4 vCPUs.", "Our DFT code, r²SCAN single point with band energies, 7 runs (10 atoms): from 5 s (50 k-points, bands at 7 k-points) to 9 s (50 k-points, bands at 10 k-points) on 4 vCPUs, summing to 52 s.", "Our DFT code, HSE06 single point with band energies (10 atoms, 98 k-points, bands at 2 k-points): 31 s on 16 vCPUs (AMD EPYC).", "Our DFT code, r²SCAN DFPT Γ-point phonons, permittivity and Born charges with their ground state (10 atoms, 128 k-points, 672-point k-mesh for the field's response in a reduced basis): 4.5 min on 16 vCPUs (AMD EPYC).", "Our DFT code, r²SCAN DFPT Γ-point phonons with their ground state (10 atoms, 400 k-points): 4.0 min on 16 vCPUs (AMD EPYC).", "pydefect, finite-size charge corrections, 8 runs: 3 to 5 s each on 4 vCPUs (AMD EPYC), summing to 34 s.", "Its runs, timed or not, include those on the perfect crystal, and the semilocal search for the defect's structures."]}}